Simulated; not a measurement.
{"formula": "ZrPtSi", "space_group": "Pnma", "property": "dilute substitutional solute", "of": {"solute": "P"}, "method": {"name": "r²SCAN supercell, relaxed in a fixed cell and corrected for its strain", "program": "dft", "known_error": "In pure non-magnetic metals, plain r²SCAN missed 22 measured heats of solution by 0.13 eV on average and up to 0.5, 32 changes of volume by 0.6 Å³ and up to 3.8, with transition metals' the worst, and 18 bindings with a vacancy by 0.07 eV and up to 0.2, and all three heats at saturation were 0.3 to 0.7 eV too high; no compound was checked."}, "notes": ["One atom of P took the place of one of Si or Pt or Zr in a supercell of 48 atoms that repeats every 10.1 Å, and the atoms were relaxed in the fixed cell. Each of three unlike sites was calculated.", "The values leave out spin–orbit coupling."], "values": {"replaces": "Si", "heat_of_solution_from_its_element_eV": -1.27, "chemical_potential_of_the_replaced_atom_for_that_heat_from_its_element_eV": -1.29, "heat_of_solution_at_saturation_eV": 0.28, "change_of_volume_Å3_per_solute_atom": -1.2}, "structure": {"cell": {"a": 6.629, "b": 3.912, "c": 7.567}, "sites": [["Zr", "4c", 0.024, 0.25, 0.1781], ["Pt", "4c", 0.1453, 0.25, 0.5647], ["Si", "4c", 0.2641, 0.25, 0.8785]], "relaxed_in": "r²SCAN", "starting_structure": "a measured one from the Crystallography Open Database"}, "ground_state": {"method": "r²SCAN", "program": "dft", "energy_above_hull_meV_per_atom": 0, "magnetic_order": "none"}, "notes_on_the_results": {"notes": ["Its heat of solution on Si is −1.27 eV, counted from black P (space group Cmce; measured enthalpies usually start from red P or else from white P, which lies higher), so dissolving it gives off heat. That is for the growth of the host that favours the solute most, with a chemical potential, counted from the element at 0 K, of −1.29 eV for Si, in equilibrium with solid ZrPt from the Materials Project. The heat would be 0.65 eV on Pt and 1.79 eV on Zr, in the growth that favours each. So those differences needn't be site preferences. The P prefers the site of Si to that of Pt by 1.92 eV where the host is grown poorest in Si, the site of Si to that of Pt by 0.63 eV where it is poorest in Pt, and the site of Si to that of Pt by 0.99 eV where it is poorest in Zr. At saturation the heat on Si is 0.28 eV, with chemical potentials, counted from the elements at 0 K, of −0.87 eV for P and −0.62 eV for Si, in equilibrium with solid Pt₂ZrSi from OQMD and solid ZrP from the Materials Project. That heat depends on how stable solid Pt₂ZrSi really is, for which only a predicted structure was used. The higher the heat at saturation, the less dissolves.", "With the P on Si, relaxing moves the nearest atoms: 4 Pt by 0.02 Å outwards on average; 5 Zr by 0.02 Å inwards on average. The P ends 0.08 Å off the site, and as nearest neighbours has 4 Pt at 2.49 to 2.67 Å and 5 Zr at 2.73 to 2.81 Å. By the cell's stress and the host's bulk modulus, each atom of P would shrink the crystal by 1.2 Å³, or 7% of a mean atom's volume. This state has no moments, and no run started with one on the solute.", "On Pt the P would change the volume by +2.8 Å³, ends 0.66 Å off the site, and has 3 Si at 2.27 to 2.68 Å and 2 Zr at 2.62 Å. On Zr it would change the volume by +0.7 Å³, ends 0.82 Å off the site, and has 3 Si at 2.44 to 2.49 Å, 1 Pt at 2.48 Å and 2 Zr at 2.76 Å.", "No site between the atoms was calculated. Each cell was relaxed again after the P had been pushed 0.3 Å off its place, so that no symmetry could hold it. That gained no more than 0.02 eV. A lower form may still have been missed. Zero-point motion and the entropy of vibrations are left out."]}, "run_times": {"this_property": ["Choice of a supercell: 2 s on 16 vCPUs (AMD EPYC).", "r²SCAN single point, 9 runs: from 10 s (12 atoms, 864 k-points) to 2.0 min (48 atoms, 6×6×6 k-mesh) on 16 vCPUs (AMD EPYC), summing to 8.5 min.", "r²SCAN relaxation in a fixed cell, 9 runs (48 atoms, 3×3×3 k-mesh): from 31 s (4 steps) to 58 s (6 steps) on 16 vCPUs (AMD EPYC), summing to 6.7 min.", "Together these used 4.1 vCPU-hours.", "Its runs, timed or not, include those on the perfect crystal, but not any shared ones behind its elements' energies and its competing phases."]}}